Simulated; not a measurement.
{"formula": "YInS3", "space_group": "P2_1/m", "property": "lattice thermal conductivity", "of": {"temperature_K": 600}, "method": {"name": "the phonons' Boltzmann equation with three-phonon, four-phonon and isotope scattering, and wave-like tunnelling between branches, on forces from r²SCAN+rVV10", "program": "The DFT code, phono3py 4.13 and FourPhonon 1.3, with our own scripts for the force constants", "known_error": "In our tests near 300 K, some in PBEsol, crystals that were too anharmonic for this method or had imaginary modes came out at 0.3 to 4 times the measured value."}, "notes": ["The crystal is taken as perfectly ordered, and any mixing of its elements on one kind of site, as in a solid solution, would usually lower the conductivity, and greatly if their masses differ widely.", "An element's sites are numbered in the order in which the structure lists them.", "Wavevectors q are in the reciprocal axes of the conventional cell.", "The remaining notes are on the crystal's structure and ground state.", "The gap in r²SCAN+rVV10 is typically 20 to 30% too narrow, by our tests."], "caution": "Some of these results are doubtful; see the notes after them.", "values": {"conductivity_W_per_m_K": null}, "structure": {"cell": {"a": 6.703, "b": 4.049, "c": 10.337, "beta": 103.45}, "sites": [["Y", "2e", 0.0178, 0.25, 0.334], ["In", "2e", 0.479, 0.25, 0.8231], ["S", "2e", 0.2149, 0.25, 0.5923], ["S", "2e", 0.6863, 0.25, 0.107], ["S", "2e", 0.8098, 0.25, 0.7706]], "relaxed_in": "r²SCAN+rVV10", "starting_structure": "a calculated one from the Alexandria database"}, "ground_state": {"method": "r²SCAN+rVV10", "program": "dft", "energy_above_hull_meV_per_atom": 81, "magnetic_order": "none"}, "notes_on_the_results": {"notes": ["The conductivity isn't settled, since at 600 K the calculated widths of its phonons are on average 11.7% of their frequencies, and we trust this perturbation theory only up to 8%. Without four-phonon scattering, whose calculated rates are unsure once they are so high, the mean width would be 5.9%. The fitted force constants give no imaginary phonon.", "The solution itself came to 0.90 W/(m K), as a mean over directions. That and the figures below may be far off, and count as no values. In our tests, crystals that were too anharmonic mostly came out at 0.4 to 0.9 times their measured conductivities, but CuI at 4 times. The force constants were fitted to the forces in 142 randomly displaced supercells, with Born charges found by perturbation theory with r²SCAN.", "By direction, the solution came to 0.67 W/(m K) along a, 1.13 along b and 0.82 along c, and its principal values are 0.62, 0.93 and 1.13. The lowest lies 24° from a.", "The heat capacity is 1.48 MJ/(m³ K). In displacements as large as classical thermal motion's, the cubic forces are 27% of the harmonic ones. The strongest bonds set that figure, which says little of a loosely held atom. Over all the modes, most of which carry little heat, the phonons' widths are on average 11.7% of their frequencies, and would be 5.9% without four-phonon scattering. Four-phonon collisions make 39% of the scattering of those that carry the heat.", "Half of the heat is carried by phonons below 27 cm⁻¹, and nine tenths below 166, in a spectrum that reaches 408. Half is carried by free paths of over 21 nm, in modes that hold 0.35% of the heat capacity. Half is carried by phonons that are faster than 2.1 km/s, and half by those that live longer than 9.8 ps. These medians follow whichever modes still carry the heat, so more scattering can raise them.", "By frequency, in steps of 50 cm⁻¹ from zero, the shares of the heat are 74, 12, 4, 1, 3 and 3%, with 3% above 300. By branch, counted from the lowest at each wavevector, the first 6 carry 22, 41, 11, 4, 2 and 1%, and the other 24 together 18%.", "These are the 8 modes with the largest shares of the heat on this mesh of 945 wavevectors, each with its number of equivalent wavevectors, its frequency, speed and lifetime, and their joint share: branch 2 at q = (1/9, 0, 0), ×2, 12 cm⁻¹, 2.3 km/s, 150 ps, 7.8%; branch 2 at q = (0, 0, 1/7), ×2, 12 cm⁻¹, 2.5 km/s, 120 ps, 5.8%; branch 2 at q = (0, 1/15, 0), ×2, 15 cm⁻¹, 2.6 km/s, 76 ps, 4.9%; branch 1 at q = (0, 1/15, 0), ×2, 9 cm⁻¹, 1.8 km/s, 78 ps, 2.5%; branch 3 at q = (0, 1/15, 0), ×2, 25 cm⁻¹, 4.5 km/s, 12 ps, 2.3%; branch 2 at q = (1/9, 1/15, −1/7), ×4, 21 cm⁻¹, 2.4 km/s, 25 ps, 2.2%; branch 1 at q = (0, 1/15, 1/7), ×4, 14 cm⁻¹, 2.0 km/s, 30 ps, 2.0%; branch 1 at q = (1/9, 1/15, −1/7), ×4, 18 cm⁻¹, 2.1 km/s, 24 ps, 1.7%. The modes nearest Γ also stand for the longer waves that the mesh misses, so their shares, and those of the lowest frequencies, depend on the mesh. The four-phonon rates are sampled at random, so the lifetime and share of a mode that is scattered mostly that way can be far off.", "It would be 73% higher without four-phonon scattering, the same with one isotope of each element, and the same by relaxation times, which treat every collision as resisting the flow. Tunnelling between modes gives 27% of it, or 0.24 W/(m K), which is left out of the shares of the heat above. Our own correction for the longest sound waves, which phono3py's mesh samples poorly, gives 12% of the conductivity. In grains of 100 nm, whose walls scatter every phonon, it is 0.70 W/(m K), or 78% as much. That includes 0.24 W/(m K) of tunnelling, which was calculated again with the walls' scattering added to the modes' widths. Of the heat in those grains, tunnelling aside, half is carried below 36 cm⁻¹ and nine tenths below 222, and the lowest three branches carry 63%. With tunnelling, the conductivity within such a grain is 0.52 W/(m K) along a, 0.93 along b and 0.62 along c. Tunnelling isn't calculated again for the mean values without four-phonon scattering and with one isotope of each element, but is held at 0.24 W/(m K).", "By the fitted force constants, the lowest optical mode at Γ is 38 cm⁻¹, with 45% of its kinetic energy on S (25% on S3 and 13% on S2), 40% on In and 16% on Y; and the lowest mode of the waves that double the cell, at q = (1/2, 0, 1/2), is 29 cm⁻¹, moving the atoms mostly along b, with 36% of its kinetic energy on Y, 33% on In and 32% on S (13% on S1 and 11% on S3). Under 40 cm⁻¹ the fit can be off by tens of cm⁻¹, and can hide a weak instability. A mode can be low because its atoms are heavy, so these shares needn't show which atom is held most loosely.", "At 600 K its phonons are strongly damped. Heat then also shifts their frequencies, which is left out, and can change the value by a third or more.", "A separate calculation of its harmonic spectrum, by frozen waves, found no imaginary mode at its own wavevectors."]}, "run_times": {"this_property": ["Drawing of randomly displaced supercells: 1 s on 4 vCPUs (AMD EPYC).", "r²SCAN+rVV10 single point, 146 runs: from 6 s (30 atoms, 8 k-points) to 26 s (50 atoms, 24 k-points) on 16 vCPUs, summing to 28 min.", "r²SCAN DFPT permittivity and Born charges with their ground state (10 atoms, 60 k-points, further k-points of its own for the field's response): 22 s on 16 vCPUs (AMD EPYC).", "phono3py and FourPhonon, phonon Boltzmann transport with three-phonon scattering and randomly sampled four-phonon processes, after a fit of force constants to given forces (10 atoms, 945 three-phonon q-points): 7.1 min on 16 vCPUs (AMD EPYC).", "Together these used 9.4 vCPU-hours."]}}